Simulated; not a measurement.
{"material": "A free film of rutile (P4₂/mnm) SnO2 with (100) faces, 6 layers of cations thick, at its crystal's own lattice, bare", "series": ["A free film of a compound in the phase rutile (P4₂/mnm) with (100) faces, 6 layers of cations thick, at its crystal's own lattice, bare. What changes is the compound.", "A free film of rutile (P4₂/mnm) SnO2 with (100) faces, at its crystal's own lattice, bare. What changes is the thickness.", "A free film of rutile (P4₂/mnm) SnO2 with (100) faces, 6 layers of cations thick, bare. What changes is the strain.", "A free film of SnO2, about 1.5 nm thick, at its crystal's own lattice, bare. What changes is the phase and its face."], "method": "Plane-wave PAW DFT in VASP 6.6.1, with static nuclei and a 600 eV cutoff, on a neutral periodic film of Sn6O12 with 14 Å of vacuum and a dipole correction. It was cut from the crystal's r²SCAN+rVV10 structure (indexed on a cell of 4.748, 4.748 and 3.201 Å at 90.0°, 90.0° and 90.0°), with a face of 3.201 × 4.748 Å at 90.0°. Energies are on a 5×2 k-mesh that is shifted off Γ. Levels are on a 6×4 one with Γ, which can miss a band's edge, and so are HSE06's energies, as differences from r²SCAN+rVV10's. One-shot HSE06 is HSE06's energy and levels on r²SCAN+rVV10's orbitals, without self-consistency. There is no vibrational energy, substrate or electrode. The learned potential PET-MAD, with an electrostatic term of ours, relaxed 106 arrangements of a face on 1 cut between the layers of cations, with the inside held, and then 10 whole films. With its steps, r²SCAN+rVV10 relaxed 1 structure. No larger cell was searched, and no other phase unless the film fell into it. Every atom was free, with no symmetry. The other functionals' values are single points on that structure and on its crystal's. By our own marks, a film keeps its phase if at most a twentieth of its middle layers' bonds break, as few are new, and as vectors they lie within 0.35 Å of the crystal's on average. A bond that moves by over 1.2 Å counts as broken.", "known_errors": ["r²SCAN+rVV10's bare surface energies, as means over Wulff shapes, against 17 measured on oxides, nearly all by calorimetry on powders: 28% off on average (our mark is 25%), and 7 are too large in size; the changes between them are 79% off (mark 50%), and 37 of 49 go the right way. This missed our marks. The measurements disagree too: monoclinic ZrO2 has 3.45 J/m² by its heat of solution (Radha et al., 2009), and 1.93 by that of adsorbing water (Drazin and Castro, 2015).", "r²SCAN+rVV10's shifts of the outer atoms, against 18 from diffraction on TiO2, Al2O3, MgO and ZnO: 64% off on average (our mark is 40%), and 12 are too large in size; 16 of 18 have the right sign. This missed our marks.", "The crystals' ionisation energies in HSE06, one-shot or self-consistent, against 9 from photoemission on oxides and GaN: 7% off on average (our mark is 10%), and 3 are too large in size; the changes between them are 71% off (mark 50%), and 24 of 27 go the right way. This missed our marks.", "A search with twice the effort, from another seed, found a lower form, by over 0.02 J/m², in 0 of 40 bare films that keep their phase. The largest gain was 0.00 J/m², or 0% of their mean surface energy.", "The records give the forms so found, but a film with no such start may have missed as much.", "In PBEsol, Quantum ESPRESSO's energies for each area differ from VASP's by 1.1% on average, in 82 of our bare films.", "On average over the 16 of our bare SnO2 films that had both, one-shot HSE06 differs from self-consistent HSE06 by 1.1% in the energy for each area, +0.05 eV (+0.6%) in the ionisation energy and +0.01 eV (+0.5%) in the gap."], "thickness_at_the_crystal's_density_nm": 1.42, "r²SCAN+rVV10_phase": "Of the 18 bonds that its middle has as cut, it has broken 0, and it has made 0 new. As vectors they lie 0.03 Å from the crystal's. The coordination there is 6.0. So it keeps its phase.", "energies": {"about": "The film's energy over that of its crystal, for the area of its two faces, so it's their mean.", "surface_energy_J_per_m2": {"r²SCAN+rVV10": 1.682, "r²SCAN": 1.453, "PBEsol": 1.267, "LDA": 1.537, "one-shot HSE06": 1.344, "spread_as_percent_of_the_main_value": 25}, "the_compound's_usual_phase": "rutile (P4₂/mnm)", "the_film's_energy_over_that_phase's_crystal_meV_per_cation": {"r²SCAN+rVV10": 531.7, "r²SCAN": 459.3, "PBEsol": 400.7, "LDA": 485.9, "one-shot HSE06": 424.8}}, "r²SCAN+rVV10_stress": {"about": "The film's stress beyond its crystal's, as the mean of its two faces. It's positive where a face would shrink, and x is along the cell's first axis.", "surface_stress_N_per_m": {"xx": 4.79, "yy": -0.21, "xy": 0.0}}, "levels_eV": {"the_top's_vacuum_over_the_bottom's": {"r²SCAN+rVV10": 0.0, "r²SCAN": 0.0, "PBEsol": 0.0, "LDA": 0.0}, "about_the_edges": "Against the vacuum beside each face. The film's own edges are its last filled and first empty levels, wherever in the film they lie. The crystal's edges are those of the bulk, placed by the mean potential at the middle layers' cations, so they leave out surface states and confinement.", "the_film's_own_edges": {"r²SCAN+rVV10": {"top": {"ionisation_energy": 8.41, "electron_affinity": 6.33}, "bottom": {"ionisation_energy": 8.41, "electron_affinity": 6.33}, "gap": 2.08}, "one-shot HSE06": {"top": {"ionisation_energy": 9.21, "electron_affinity": 6.14}, "bottom": {"ionisation_energy": 9.2, "electron_affinity": 6.14}, "gap": 3.06}}, "the_crystal's_edges": {"r²SCAN+rVV10": {"top": {"ionisation_energy": 8.36, "electron_affinity": 6.58}, "bottom": {"ionisation_energy": 8.36, "electron_affinity": 6.58}, "gap": 1.78}, "one-shot HSE06": {"top": {"ionisation_energy": 9.23, "electron_affinity": 6.37}, "bottom": {"ionisation_energy": 9.23, "electron_affinity": 6.36}, "gap": 2.87}}}, "r²SCAN+rVV10_structure": {"about": "Coordinations are Hoppe's effective ones, with their weighted bond lengths. An anion's charge is Bader's, with its hydrogens'. A face's anions are those down to 1.2 Å under its outer layer of cations.", "space_group_within_0.05_A": "Pmn2_1", "its_cut_leaves_two_like_faces": true, "the_crystal": {"coordination": 6.0, "bond_A": 2.061, "bader_charge_e": 2.6, "anions": ["4 O on 3 cations at 2.06 Å, -1.30 e"]}, "layers_of_cations_from_the_top": {"coordination": [4.9, 6.0, 6.0, 6.0, 6.0, 4.9], "bond_A": [2.046, 2.061, 2.062, 2.062, 2.061, 2.046], "bader_charge_e": [2.45, 2.59, 2.6, 2.6, 2.59, 2.45]}, "spacings_between_them_A": [2.404, 2.38, 2.382, 2.38, 2.403], "their_changes_from_the_crystal's_percent": [1.3, 0.3, 0.3, 0.3, 1.2], "each_face's_anions_and_any_foreign_ones_inside": {"top": ["1 O on 2 cations at 2.00 Å, -1.16 e", "1 O on 3 cations at 2.10 Å, -1.27 e"], "bottom": ["1 O on 2 cations at 2.00 Å, -1.16 e", "1 O on 3 cations at 2.10 Å, -1.27 e"]}, "cell_A": [[3.201, 0.0, 0.0], [0.0, 4.748, 0.0], [0.0, 0.0, 28.0]], "fractional_positions": {"O": "0.0033 0.3643 0.7499; 0.0034 0.7319 0.6832; 0.5034 0.2159 0.6587; 0.5035 0.8091 0.5954; 0.0036 0.3096 0.5747; 0.0037 0.7055 0.5101; 0.5038 0.2055 0.4899; 0.5038 0.8095 0.4252; 0.0038 0.3089 0.4045; 0.0039 0.7160 0.3412; 0.5039 0.2320 0.3167; 0.5040 0.8635 0.2501", "Sn": "0.5033 0.4955 0.7133; 0.0035 0.0087 0.6275; 0.5037 0.5079 0.5425; 0.0038 0.0079 0.4574; 0.5038 0.5086 0.3724; 0.0039 0.9954 0.2866"}}, "run_times": ["a crystal's r²SCAN+rVV10 relaxation in VASP, with steps from PET-MAD (6 atoms): 398 s on 16 vCPUs (AMD EPYC).", "a search of the faces with the learned potential PET-MAD, 2 runs (18 atoms): 106 to 299 s each on 16 vCPUs (Intel Xeon).", "a film's r²SCAN+rVV10 relaxation in VASP, with steps from PET-MAD (18 atoms): 778 s on 16 vCPUs (AMD EPYC).", "a film's single points in VASP, in r²SCAN+rVV10, r²SCAN, PBEsol and the LDA, with Bader's charges by critic2 (18 atoms): 473 s on 16 vCPUs (AMD EPYC).", "a film's one-shot HSE06 single point in VASP, after one in r²SCAN+rVV10 (18 atoms): 584 s on 16 vCPUs (AMD EPYC).", "a crystal's single points in VASP, in r²SCAN+rVV10, r²SCAN, PBEsol and the LDA, with Bader's charges by critic2 (6 atoms): 162 s on 8 vCPUs (AMD EPYC).", "a crystal's one-shot HSE06 single point in VASP, after one in r²SCAN+rVV10, 2 runs (6 atoms): 343 to 353 s each on 16 vCPUs (AMD EPYC).", "a crystal's single points in VASP, in r²SCAN+rVV10, r²SCAN, PBEsol and the LDA, with Bader's charges by critic2 (6 atoms): 265 s on 16 vCPUs (Intel Xeon)."]}